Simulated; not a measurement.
{"formula": "CsMnZrF7", "space_group": "Cmcm", "property": "lattice thermal conductivity", "of": {"temperature_K": 300}, "method": {"name": "harmonic phonons by finite displacements in r²SCAN+U", "program": "Our DFT code for the forces and phonopy 4.13 for the interpolation, with our own scripts for the force constants and sums", "known_error": "In our tests of r²SCAN, 11 of 136 crystals with a measured structure had an imaginary mode, and in 7 crystals whose lowest mode was at 20i to 73i cm⁻¹, VASP's lay within 9 cm⁻¹ of it."}, "notes": ["Its magnetic state has less symmetry than its space group, as has any distortion that comes with it, which can split modes, and where it makes two kinds of one named point, the softer is listed.", "Wavevectors q are in the reciprocal axes of the conventional cell. After ≡ comes the shortest equivalent one.", "The remaining notes are on the crystal's structure and ground state.", "In our tests on five chlorides and bromides, the gap in r²SCAN with a U was up to 1.5 eV too narrow. We have tested no fluoride, whose gap may be several eV too narrow.", "r²SCAN+U can choose the wrong magnetic order, or give one to a crystal that really has none."], "caution": "The crystal's structure or ground state is in some doubt; see the notes after the results.", "structure": {"cell": {"a": 6.652, "b": 11.301, "c": 8.406}, "sites": [["Cs", "4a", 0, 0, 0], ["Mn", "4c", 0, 0.3108, 0.25], ["Zr", "4c", 0, 0.6897, 0.25], ["F", "4c", 0, 0.507, 0.25], ["F", "8f", 0, 0.3037, 0.5075], ["F", "8g", 0.184, 0.843, 0.25], ["F", "8g", 0.1985, 0.1448, 0.25]], "relaxed_in": "r²SCAN+U (U = 1.7 eV on Mn)", "starting_structure": "a guess, made by putting other elements into another crystal's structure, and relaxing or resizing it with learned potentials"}, "values": {"conductivity_W_per_m_K": null}, "ground_state": {"method": "r²SCAN+U", "program": "our DFT code", "energy_above_hull_meV_per_atom": 0, "magnetic_order": "antiferromagnetic", "kind_of_order_is_decided_in_this_method": false}, "notes_on_the_results": {"notes": ["No conductivity was calculated, since the Boltzmann equation needs every phonon to be real.", "There are imaginary modes at 1 of the 8 wavevectors that were calculated. The lowest calculated mode is 16i cm⁻¹ at the zone-boundary point q = (1, 0, 0) ≡ (0, 1, 0). It has 76% of its kinetic energy on Cs and 24% on F, and moves the atoms mostly along a. Cs moves furthest. So the crystal would probably distort at 0 K, unless zero-point motion prevents it. Heat can make such a structure stable, which harmonic phonons can't show.", "The remaining notes are on the crystal's structure and ground state.", "The magnetic order is undecided, since the lowest states are too close to rank with confidence.", "The gap depends on the order: in r²SCAN+U and on the same k-points, another state, with a net moment of 5.0 μB per formula unit, has a gap that is 0.28 eV narrower."]}, "run_times": {"this_property": ["Our DFT code, r²SCAN+U single point, 286 runs (spin-polarised): from 22 s (40 atoms, 32 k-points) to 4.5 min (80 atoms, 16 k-points) on 16 vCPUs, summing to 9.1 h.", "Our DFT code, PBEsol+U single point, 2 runs (40 atoms, spin-polarised): 20 s (72 k-points) and 22 s (18 k-points) on 16 vCPUs.", "Our DFT code, PBEsol+U relaxation (40 atoms, 18 k-points, spin-polarised, 5 steps): 19 s on 16 vCPUs (Intel Xeon).", "Our DFT code, PBEsol+U single point with band energies, 2 runs (40 atoms, 72 k-points, spin-polarised): 60 s (bands at 25 k-points) and 3.1 min (bands at 81 k-points) on 16 vCPUs (Intel Xeon).", "Our DFT code, PBEsol+U DFPT permittivity and Born charges with their ground state (40 atoms, 18 k-points, further k-points of its own for the field's response, spin-polarised): 1.8 min on 16 vCPUs (Intel Xeon).", "phonopy, phonon spectrum and thermal properties from given force constants (20 atoms): 11 s on 4 vCPUs (AMD EPYC).", "phonopy, phonon density of states from given force constants (20 atoms): 5 s on 4 vCPUs (AMD EPYC).", "Together these used 147 vCPU-hours."]}}